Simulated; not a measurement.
{"formula": "RbLiScBr5", "space_group": "C2/c", "property": "electric field gradients and quadrupole couplings", "method": {"name": "r²SCAN+rVV10", "program": "dft", "known_error": "In our tests on 74 crystals, 83 quadrupole couplings of various elements lay typically 10% from the measured ones, and within 25% four times in five, though small ones can be far off."}, "notes": ["The gradients are for atoms at rest. Vzz is the tensor's principal value of largest size. A coupling is the size of eQVzz/h, for the isotope's tabulated quadrupole moment Q (Stone, IAEA, INDC(NDS)-0833, 2021). A site's number counts its element's sites in the structure's order.", "The remaining notes are on the crystal's structure and ground state.", "The gap of a halide in r²SCAN+rVV10 is typically 25 to 35% too narrow, by our tests."], "structure": {"cell": {"a": 8.838, "b": 12.197, "c": 9.927, "beta": 109.83}, "sites": [["Rb", "4e", 0, 0.3528, 0.25], ["Li", "4e", 0, 0.6866, 0.25], ["Sc", "4a", 0, 0, 0], ["Br", "4e", 0, 0.0753, 0.25], ["Br", "8f", 0.1079, 0.1958, 0.5996], ["Br", "8f", 0.2007, 0.4293, 0.9475]], "relaxed_in": "r²SCAN+rVV10", "starting_structure": "a calculated one from the Alexandria database"}, "values": {"sites": {"Rb": {"Vzz_1e21_V_per_m2": 3.96, "asymmetry": 0.66, "isotope": "87Rb", "quadrupole_coupling_size_MHz": 12.8, "highest_NQR_line_MHz": 6.83}, "Li": {"Vzz_1e21_V_per_m2": 0.033, "asymmetry": 0.73, "isotope": "7Li", "quadrupole_coupling_size_MHz": 0.032, "highest_NQR_line_MHz": 0.017}, "Sc": {"Vzz_1e21_V_per_m2": 1.27, "asymmetry": 0.46, "isotope": "45Sc", "quadrupole_coupling_size_MHz": 6.73, "highest_NQR_line_MHz": 1.41}, "Br1": {"Vzz_1e21_V_per_m2": 17.8, "asymmetry": 0.42, "Vzz_axis": "along c", "isotope": "79Br", "quadrupole_coupling_size_MHz": 133, "highest_NQR_line_MHz": 68.2}, "Br2": {"Vzz_1e21_V_per_m2": 13.4, "asymmetry": 0.16, "Vzz_axis": "towards a neighbouring Sc", "isotope": "79Br", "quadrupole_coupling_size_MHz": 100, "highest_NQR_line_MHz": 50.3}, "Br3": {"Vzz_1e21_V_per_m2": 13.9, "asymmetry": 0.34, "Vzz_axis": "towards a neighbouring Sc", "isotope": "79Br", "quadrupole_coupling_size_MHz": 104, "highest_NQR_line_MHz": 52.7}}}, "ground_state": {"method": "r²SCAN+rVV10", "program": "dft", "energy_above_hull_meV_per_atom": 43, "magnetic_order": "none"}, "notes_on_the_results": {"notes": ["By Löwdin's projections, Br1's p orbital along the axis of Vzz holds 1.71 electrons, and the two across it 1.87 each on average; Br2's p orbital along the axis of Vzz holds 1.78 electrons, and the two across it 1.90 each on average; Br3's p orbital along the axis of Vzz holds 1.78 electrons, and the two across it 1.91 each on average. These counts move charge from anions to cations, so they compare only between sites with like neighbours, and to about 0.03 electron. In our tests an imbalance of under 0.2 electron followed the gradient poorly."]}, "run_times": {"this_property": ["r²SCAN+rVV10 single point with electric field gradients (16 atoms, 96 k-points): 17 s on 16 vCPUs (Intel Xeon).", "r²SCAN+rVV10 single point (16 atoms, 96 k-points): 7 s on 16 vCPUs (AMD EPYC).", "Together these used 6.4 vCPU-minutes."]}}